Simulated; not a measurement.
{"formula": "SrCaTi2O6", "space_group": "Pmc2_1", "property": "surface energy and band edges", "of": {"face": "(2 1 0)", "termination": "O, with O at 0.27 Å and O at 0.86 Å beneath it as cut"}, "method": {"name": "r²SCAN on a slab, with HSE06 for the band edges that are marked so", "program": "dft", "known_error": "In our tests on ten faces, ionisation energies were on average 0.4 eV off in HSE06 and 0.8 in r²SCAN, and up to 1.1 and 1.7 too low (MgO), and seven faces' affinities 0.3 and 0.4 eV off on average, and up to 0.9 and 1.2; the surface energy is untested."}, "notes": ["The cut isn't flat, but goes round some atoms.", "The slab is bare and stoichiometric. A learned potential (PET-OMat) chose its cut and starting positions, from which r²SCAN relaxed it, with its middle held. A reconstruction may have been missed.", "The remaining notes are on the crystal's structure and ground state.", "The gap in r²SCAN is typically 20 to 30% too narrow, by our tests."], "caution": "Some of these results are doubtful; see the notes after them.", "structure": {"cell": {"a": 7.712, "b": 5.474, "c": 5.499}, "sites": [["Sr", "2a", 0, 0.2512, 0], ["Ca", "2b", 0.5, 0.2449, 0.0496], ["Ti", "4c", 0.255, 0.2541, 0.5239], ["O", "2a", 0, 0.2049, 0.5101], ["O", "2b", 0.5, 0.3168, 0.4894], ["O", "4c", 0.2286, 0.4738, 0.2286], ["O", "4c", 0.287, 0.0289, 0.783]], "relaxed_in": "r²SCAN", "starting_structure": "a calculated one from the Alexandria database", "slab": {"atoms": 120, "thickness_A": 18.9, "surface_cell": {"a": 5.5, "b": 13.39, "gamma": 90.0}}}, "values": {"surface_energy_J_per_m2": 1.28, "ionisation_energy_eV": 6.76, "electron_affinity_eV": 4.01, "ionisation_energy_hse06_eV": 7.51, "electron_affinity_hse06_eV": 3.63, "gap_at_face_eV": 2.76, "tensile_surface_stress_averaged_over_directions_N_per_m": 0.9, "outer_atoms_move_out_from_slab_middle_A": {"O": 0.19}}, "ground_state": {"method": "r²SCAN", "program": "dft", "energy_above_hull_meV_per_atom": 13, "magnetic_order": "none"}, "notes_on_the_results": {"notes": ["Relaxing moves O atoms by up to 1.5 Å, so the values are of a face that has rearranged, and may no longer end as it was cut.", "The cut breaks 13.6 Sr–O (2.48 to 3.11 Å), 10.9 Ti–O (1.93 to 2.03 Å) and 8.1 Ca–O (2.50 to 2.63 Å) bonds per nm², besides 5.4 Ca–O (3.09 to 3.14 Å) contacts, for the two new faces together.", "Another cut of this face gives 1.26 J/m²."]}, "run_times": {"this_property": ["The learned potential PET-OMat, first guess at the structure, which DFT may not use (20 atoms): 11 s on 4 vCPUs (Intel Xeon).", "The learned potential PET-OMat, screening and relaxations of candidate slabs, 4 runs (at most 128 atoms): from 80 s (1 face) to 10 min (12 faces) on 16 vCPUs (AMD EPYC), summing to 16 min.", "r²SCAN relaxation in a fixed cell, 10 runs (cell with vacuum): from 24 s (40 atoms, 9 k-points, 6 steps) to 2.7 min (120 atoms, 6 k-points, 9 steps) on 16 vCPUs (Intel Xeon), summing to 11 min.", "r²SCAN single point, 8 runs: from 21 s (20 atoms, 60 k-points) to 63 s (40 atoms, 9 k-points, cell with vacuum) on 4 vCPUs (Intel Xeon), summing to 5.8 min.", "r²SCAN single point, 16 runs: from 21 s (80 atoms, 3 k-points, cell with vacuum) to 3.0 min (60 atoms, 80 k-points, cell with vacuum) on 16 vCPUs (Intel Xeon), summing to 16 min.", "r²SCAN single point with band energies, 5 runs (cell with vacuum): from 57 s (60 atoms, 12 k-points, bands at 22 k-points) to 5.3 min (120 atoms, 8 k-points, bands at 18 k-points) on 16 vCPUs (Intel Xeon), summing to 14 min.", "r²SCAN single point with band energies, 2 runs (20 atoms, bands at 1 k-point): 17 s (32 k-points) and 23 s (54 k-points) on 4 vCPUs (Intel Xeon).", "HSE06 single point with band energies (20 atoms, 54 k-points, bands at 1 k-point): 40 s on 16 vCPUs (Intel Xeon).", "HSE06 single point, 5 runs (cell with vacuum): from 46 s (40 atoms, 6 k-points) to 3.3 min (80 atoms, 3 k-points) on 16 vCPUs (Intel Xeon), summing to 9.6 min.", "Together these used 18 vCPU-hours.", "These runs were for 6 cuts of its faces together."]}}